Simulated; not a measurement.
{"formula": "Ca3B2N4", "space_group": "Pnnm", "property": "point defect", "of": {"defect": "S on N's site", "site": ["N", "4g", 0.4392, 0.728, 0]}, "method": {"name": "r²SCAN supercell at one k-point, searched from several starting structures in PBEsol, corrected for its size, and set against HSE06's band edges", "program": "VASP 6.6.1, with our DFT code for the band edges and the permittivity, and pydefect 0.10.1 for the correction"}, "notes": ["Only the nearest neighbours are listed, so longer bonds may be left out.", "The remaining notes are on the crystal's structure and ground state.", "The gap in r²SCAN is typically 20 to 30% too narrow, by our tests."], "caution": "Some of these results are doubtful; see the notes after them.", "structure": {"cell": {"a": 7.354, "b": 10.429, "c": 10.191}, "sites": [["Ca", "2a", 0, 0, 0], ["Ca", "2b", 0, 0, 0.5], ["Ca", "2c", 0, 0.5, 0], ["Ca", "4g", 0.2471, 0.2416, 0], ["Ca", "8h", 0.0096, 0.7394, 0.2536], ["B", "4g", 0.259, 0.7399, 0], ["B", "8h", 0.238, 0.0043, 0.2553], ["N", "4g", 0.0773, 0.7457, 0], ["N", "4g", 0.4392, 0.728, 0], ["N", "8h", 0.2067, 0.1031, 0.1762], ["N", "8h", 0.2337, 0.4082, 0.1602]], "relaxed_in": "r²SCAN", "starting_structure": "a calculated one from the Alexandria database"}, "values": {"stable_charges": null, "transition_levels": null, "formation_energy_with_fermi_level_at_valence_band_top_eV": null, "formation_energy_with_fermi_level_in_mid_gap_eV": null}, "ground_state": {"method": "r²SCAN", "program": "our DFT code", "energy_above_hull_meV_per_atom": 0, "magnetic_order": "none"}, "notes_on_the_results": {"notes": ["Charges from +1 to −1 were calculated, in a supercell of 108 atoms whose images lie 12.6 Å apart. There, at one mean-value k-point, away from Γ, VASP relaxed twelve defect structures with PBEsol, and then, with r²SCAN, the best at each charge that the defect held. A relaxation stops, often at its first step in the second functional, once it is predicted to gain under 4 meV more in the first or 8 meV in the second, and that gain is counted. One that runs out of steps may have up to 50 meV left. The size correction (after Kumagai and Oba) uses a static permittivity of 13.5 to 14.4 by axis. Of three sites it is on the one that is lowest at a charge of +1, by 0.43 and 0.50 eV in PBEsol. Its other charges were started only there, and on another site its levels may differ. Of the four sites that N has, only three were calculated.", "The band edges are HSE06's, by our DFT code, 3.6 eV apart. Aligned by the mean electrostatic potential, HSE06's valence-band top lies 0.49 eV below r²SCAN's, and its conduction-band bottom 0.17 eV above r²SCAN's, whose gap is 2.90 eV with the supercell's settings. Unless it is said below, a deep level stays put while those edges move, so its depth changes by that edge's shift.", "The defect's levels aren't settled, since at a charge of 0 a run didn't finish or didn't settle.", "The study goes on without counting those runs of the defect, so none of the numbers below is settled. As the Fermi level rises through the gap, the defect's charge goes from +1 to 0, then −1. (+1/0) lies 2.28 eV above the valence-band top and 1.29 eV below the conduction-band bottom: its electron traps itself on and around one B (one with 1 N and 1 S neighbours). That comes from the closed shell's own orbital, counted from the band edge, which avoids the self-interaction that spreads such a carrier. This level moves with that edge, so HSE06's shift is no part of its depth. In our tests an electron that spreads this far over its neighbours came out up to 1 eV deeper than in HSE06, where that charge often wasn't stable. (0/−1) isn't settled: it comes out 3.30 eV above the valence-band top and 0.27 eV below the conduction-band bottom, but would move towards the trapped electron's level by as much as that one is too deep. The crossing (+1/−1) doesn't depend on that, and lies 2.79 eV above the valence-band top. A missing state could only deepen the donor level.", "At a charge of +1, it has 1 B at 1.70 Å, where N had 1 B at 1.33 Å, and lies 1.4 Å off the site. At a charge of −1, it has 1 B at 2.02 Å and 4 Ca at 2.72 to 2.88 Å, where N had 1 B at 1.33 Å and 3 Ca at 2.33 to 2.59 Å, and lies 1.4 Å off the site. At a charge of 0 the defect has the trapped electron. 28% of its orbital is on one B, with 24% on one N, 23% on one S and 7% on one Ca nearby. The B's bond to N, of 1.29 Å, lengthens by 0.05 Å, and its bond to S, of 1.70 Å, lengthens by 0.12 Å. The angle between those two bonds closes from 174° to 132°.", "Formation energy, not settled: 2.61 eV with the Fermi level in mid-gap (0.82 eV at the valence-band top and 2.84 eV at the conduction-band bottom), under the conditions of growth that favour the defect most, with chemical potentials, counted from the elements at 0 K, of −4.23 eV for S and −2.32 eV for N, in equilibrium with solid BN from the Materials Project, solid CaB₆ from the Materials Project and solid CaS from the Materials Project.", "At a charge of 0 the defect can capture a hole from the valence-band top, which frees 2.28 eV. Its luminescence isn't settled, since its levels aren't, so these numbers are only for information. The atoms then move, by 3.8 amu^½ Å in mass-weighted distance, and give 1.59 eV to phonons, so the emission peaks at 0.70 eV. Of that relaxation, 0.29 eV is the correction for the cell's size, mostly for the ions' polarisation beyond it. The motion and its forces are only those within the cell. By the forces that set off that motion, the phonons' mean energy is 64 meV, and so the Huang–Rhys factor is 25. That makes the band 0.75 eV wide at half its height in the cold, and 0.82 eV at 300 K. The two states' parabolas cross 0.08 eV up, which is the classical barrier to capture without light. Any error in HSE06's gap passes into these energies.", "At a charge of 0 at least one starting structure didn't settle, or rearranged the whole cell, and is left out.", "Another form of this crystal is 3 meV per atom lower, so this one may be unstable to a distortion that this supercell can't hold."], "on_the_method": {"known_error": "Twenty donors' levels were 0.15 eV from measured ones on average, but the seven deeper than 0.1 eV were 0.4 off and the worst 1.4; formation energies were 0.5 eV off for Schottky and Frenkel pairs, nearly all in halides, and a like calculation of neutral oxygen vacancies was 0.8 eV off."}}, "run_times": {"this_property": ["Our DFT code, r²SCAN single point (54 atoms, 3×3×3 k-mesh): 15 s on 16 vCPUs (AMD EPYC).", "Our DFT code, HSE06 single point (54 atoms, 3×3×3 k-mesh): 4.8 min on 32 vCPUs (AMD EPYC).", "Our DFT code, r²SCAN single point with band energies (54 atoms, 36 k-points, bands at 4 k-points): 28 s on 16 vCPUs (AMD EPYC).", "Our DFT code, r²SCAN DFPT Γ-point phonons, permittivity and Born charges with their ground state (54 atoms, 24 k-points, further k-points of its own for the field's response): 4.8 min on 16 vCPUs (AMD EPYC).", "pydefect, finite-size charge corrections, 15 runs: 2 to 4 s each on 4 vCPUs (AMD EPYC), summing to 38 s.", "Its runs, timed or not, include those on the perfect crystal, and any on an element, but not those behind its hull of competing phases."]}}